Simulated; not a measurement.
{"series": "The step along [001] on Ta(110)", "what_changes": "the terraces' width", "about": "These values are gathered from the members' own records, and the series may have further members that aren't given here. A pair of members is compared in the methods that have both. The methods disagree on it if two put it in opposite orders, each by more than any stated margin, and it's otherwise too close to tell if one is within that margin. Signs are counted likewise. A percentage is null where the mean size is within the margin. Agreement between methods doesn't show that they're right.", "quantities": [{"quantity": "the step's energy, in meV/Å", "methods_and_checks": ["Single points in VASP on PBEsol's structures, each stretched to the method's own bulk lattice, at 0 K and with no reconstruction. The slabs are about 18 Å thick, with 0.3 eV of smearing. The method missed our check against 13 measured step energies: r²SCAN+rVV10 was within 20% on Cu, Ag, Pt and Pb, but far off on TiN(111) and Nb(110). Its dipoles were 28% and 76% under two measured ones."], "members": [{"member": "4.6 Å, on (310)", "r²SCAN+rVV10": 152.4, "PBEsol": 157.4, "RPBE": 124.1, "LDA": 168.4}, {"member": "7.0 Å, on (210)", "r²SCAN+rVV10": 148.2, "PBEsol": 155.5, "RPBE": 123.4, "LDA": 165.9}, {"member": "11.6 Å, on (320)", "r²SCAN+rVV10": 139.5, "PBEsol": 146.8, "RPBE": 116.0, "LDA": 156.3}, {"member": "13.9 Å, on (750)", "r²SCAN+rVV10": 137.8, "PBEsol": 145.0, "RPBE": 113.8, "LDA": 153.3}], "agreement": {"margin": 3.0, "all methods": {"on_each_member's_sign": {"agree": 4, "disagree": 0}, "on_each_pair's_order": {"agree": 4, "disagree": 0, "too_close_to_tell": 2}}, "PBEsol against r²SCAN+rVV10": {"on_each_member's_sign": {"agree": 4, "disagree": 0}, "on_each_pair's_order": {"agree": 4, "disagree": 0, "too_close_to_tell": 2}, "mean_difference": 6.7, "mean_absolute_difference_as_percent_of_the_mean_size": 4.6, "mean_absolute_difference_in_changes_between_members_as_percent_of_their_mean_size": 13.3}, "RPBE against r²SCAN+rVV10": {"on_each_member's_sign": {"agree": 4, "disagree": 0}, "on_each_pair's_order": {"agree": 4, "disagree": 0, "too_close_to_tell": 2}, "mean_difference": -25.2, "mean_absolute_difference_as_percent_of_the_mean_size": 17.4, "mean_absolute_difference_in_changes_between_members_as_percent_of_their_mean_size": 29.0}, "LDA against r²SCAN+rVV10": {"on_each_member's_sign": {"agree": 4, "disagree": 0}, "on_each_pair's_order": {"agree": 4, "disagree": 0, "too_close_to_tell": 2}, "mean_difference": 16.5, "mean_absolute_difference_as_percent_of_the_mean_size": 11.4, "mean_absolute_difference_in_changes_between_members_as_percent_of_their_mean_size": 14.1}}}, {"quantity": "the step's dipole, in debye for each period", "methods_and_checks": ["Single points in VASP on PBEsol's structures, each stretched to the method's own bulk lattice, at 0 K and with no reconstruction. The slabs are about 18 Å thick, with 0.3 eV of smearing. The method missed our check against 13 measured step energies: r²SCAN+rVV10 was within 20% on Cu, Ag, Pt and Pb, but far off on TiN(111) and Nb(110). Its dipoles were 28% and 76% under two measured ones."], "members": [{"member": "4.6 Å, on (310)", "r²SCAN+rVV10": 0.466, "PBEsol": 0.42, "RPBE": 0.441, "LDA": 0.393}, {"member": "7.0 Å, on (210)", "r²SCAN+rVV10": 0.48, "PBEsol": 0.431, "RPBE": 0.447, "LDA": 0.404}, {"member": "11.6 Å, on (320)", "r²SCAN+rVV10": 0.504, "PBEsol": 0.45, "RPBE": 0.465, "LDA": 0.422}, {"member": "13.9 Å, on (750)", "r²SCAN+rVV10": 0.509, "PBEsol": 0.455, "RPBE": 0.469, "LDA": 0.426}], "agreement": {"margin": 0.02, "all methods": {"on_each_member's_sign": {"agree": 4, "disagree": 0}, "on_each_pair's_order": {"agree": 3, "disagree": 0, "too_close_to_tell": 3}}, "PBEsol against r²SCAN+rVV10": {"on_each_member's_sign": {"agree": 4, "disagree": 0}, "on_each_pair's_order": {"agree": 3, "disagree": 0, "too_close_to_tell": 3}, "mean_difference": -0.0508, "mean_absolute_difference_as_percent_of_the_mean_size": 10.4, "mean_absolute_difference_in_changes_between_members_as_percent_of_their_mean_size": 19.0}, "RPBE against r²SCAN+rVV10": {"on_each_member's_sign": {"agree": 4, "disagree": 0}, "on_each_pair's_order": {"agree": 3, "disagree": 0, "too_close_to_tell": 3}, "mean_difference": -0.0343, "mean_absolute_difference_as_percent_of_the_mean_size": 7.0, "mean_absolute_difference_in_changes_between_members_as_percent_of_their_mean_size": 33.3}, "LDA against r²SCAN+rVV10": {"on_each_member's_sign": {"agree": 4, "disagree": 0}, "on_each_pair's_order": {"agree": 3, "disagree": 0, "too_close_to_tell": 3}, "mean_difference": -0.0785, "mean_absolute_difference_as_percent_of_the_mean_size": 16.0, "mean_absolute_difference_in_changes_between_members_as_percent_of_their_mean_size": 23.5}}}]}